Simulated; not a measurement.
{"subject": "A step of wet etching: the Si–O bond of Si(CH(CH₃)₂)(OH)₂–OSiH₃, attacked in water by water, helped by H₃PO₄, with 3 further water molecules", "context": "The cluster is a free molecule that stands for one site of a low-k film or a silane's monolayer, with no lattice to hold it. The etchant is met in hot phosphoric acid. Clusters and etchants are crossed systematically, so this needn't be a workable etch, and one step's rate isn't a film's etch rate.", "cluster_smiles": "CC(C)[Si:1](O)(O)[O:2][SiH3]", "etchant_smiles": "[OH2:3].OP(O)(O)=O", "numbered_atoms": "1 is the centre, 2 leaves it, and 3 or an atom like it attacks. Protons on N, O, S and halogens are free to move, so the names are of the starting forms.", "total_charge": 0, "method": {"search": "A learned potential (OrbMol-v2), with a correction for the solvent that we fitted to DFT, searched at random for the complexes, intermediates and saddles, with protons passing directly or by way of the other molecules. It kept only paths on which the named etchant breaks the named bond, though a water may bind the centre too, and which leave the cluster's other bonds whole. So an attack by another of the molecules, on another bond or on a capping group may be faster. Most of that search ran on a quicker network that we taught to copy the potential, which then refined the lowest. All structures are closed shells, so no path by way of radicals, or of the solid's own electrons and holes, was searched.", "structures_and_vibrations": "B3LYP-D4 in PySCF, in a C-PCM continuum of water with SMD's radii (but at least 2 Å for metals), then converged the lowest candidates, followed each saddle downhill to both its ends by relaxations in short steps, and gave the vibrations, by differences of its forces. Its basis is def2-SVP on H to F, and def2-TZVP on heavier atoms without the main groups' f functions, with diffuse functions on N, chalcogens and halogens. Every structure, vibration and energy here is from DFT or beyond. ", "energies": "Final energies are single points by PySCF, in the def2-TZVPD basis with density fitting, in SMD's continuum of water at 25 °C, with SMD18's radii for Br and I and at least 2 Å for each metal. Elements past Kr have def2's scalar-relativistic core potentials, and there is no other relativity, no spin–orbit coupling and no counterpoise correction. The second continuum is C-PCM, with 1.2 times the van der Waals radii (1.32 Å for H, and at least 2.4 Å for metals) and no surface tensions. The values in a vacuum are on the same structures. There most ions with two or more negative charges don't bind their last electrons, which only the basis holds in. CCSD(T) is a composite estimate of its basis limit in a vacuum, with ωB97M-V's solvation energy added: Hartree–Fock in quadruple zeta, MP2's correlation extrapolated from triple and quadruple zeta (both by PySCF), and Psi4's DLPNO-CCSD(T) less its local MP2 in triple zeta, with its normal cut-offs, but for a tight one on pairs and looser ones on triples. The bases are jun-cc-pV(n+d)Z for H, B to F and Al to Cl, cc-pwCVnZ for the d block, and aug-cc-pwCVnZ less its highest diffuse shell for the heavier p block, with core potentials from Cu on. The d block's outer cores and the heavier p block's d shells are correlated, and other cores are frozen. On 14 small reactions of ours, the local approximation was 0.014 eV (0.6% of their mean size) from canonical CCSD(T) on average, and at most 0.04 eV (3%), and bound every complex a little too weakly.", "charges_and_bond_orders": "Charges, Wiberg's bond orders (both in intrinsic atomic orbitals) and frontier levels are ωB97M-V's in SMD. Atoms are numbered by their lines in that point's own structure, and angles are in degrees.", "free_energies": "A free energy adds to each method's energy the zero-point and thermal terms of a rigid rotor and harmonic oscillator, with Grimme's free-rotor entropy for soft modes, at 1 mol/L. Each state is the lowest arrangement that was found for it, with no symmetry number or entropy of conformers, so values are for one bond. Changes of conformer and of hydrogen bonds, the moves of protons away from an intermediate's centre or within the reactants' and products' complexes, and a metal's uptake of water are all taken to be fast.", "barriers_and_rates": "The barrier is the largest rise in free energy along the path, from the separate reactants, their complex, or any intermediate that is reached before that rise's top. B3LYP-D4, with estimated thermal terms, judges which minima off the path are so reached. But where such a minimum seemed deep enough to raise the barrier, and its way in lay within about 30 kJ/mol of that top, ωB97M-V at 25 °C settles it for all methods. Every method's barrier is along the path that is lowest by ωB97M-V, which needn't be its own lowest. Rates are Eyring's, with no tunnelling or recrossing. The continuum is that of pure water at 25 °C at every temperature, which is a rough stand-in for a hot or concentrated bath, and its own entropy is counted in the energy. Bringing molecules together costs a gas's entropy here, so a barrier from the separate reactants probably grows too fast with temperature, by roughly 15 kJ/mol in 100 K, and these rates give no reliable activation energy."}, "known_errors": "These calculations missed their check against measurements, in every method. On 31 measured rates of molecules in water, ωB97M-V's barriers are 13 kJ/mol (17%) off on average, which is over a hundredfold in rate. It orders 49 of 53 clearly different pairs of molecules' rates rightly, but its differences are about as far off as the measured ones are large. Against 19 etch rates of Si, Ge and their compounds, each taken as one site's barrier, it's 27 kJ/mol (30%) off, and orders only 16 of 21 clear pairs rightly, so it doesn't predict selectivities. Its 22 activation energies are 30 kJ/mol (51%) too low on average. No molecule tested an oxidation, fluoride's attack on Si, or any bond of Si or Ge but Si–O, and nothing tested HfO₂, ZrO₂, a low-k film or any III–V compound but AlN. For Si–O bonds, ωB97M-V's barriers are 13 kJ/mol (19%) too high on average for four methylsiloxanes with H₃O⁺ and OH⁻, but 30 (30%) too low against six etch rates of silica. Water's own path also runs in such a bath, so a barrier above water's doesn't mean that this etchant slows the step. In our own tests, three new searches in place of the one, with an earlier and less thorough way of following them up, moved 102 barriers by 4 kJ/mol (6%) on average, 13 of them by over 10, and by at most 26. Converging and vibrating the structures again in a triple-zeta basis on every atom moved 21 smaller cases' barriers by 1.2 kJ/mol (1.4%) on average, and by at most 4. The forces leave out the grid's response. Adding it, on a finer grid, moved 34 structures' free energies by 0.3 kJ/mol on average (0.4% of a typical barrier), and by at most 3.", "separate_reactants": {"about": "The zero of every level is the cluster alone at 1 mol/L, and the etchant together with its waters at 1 mol/L, each in the continuum.", "cluster": {"centre": "Si4", "centre's_charge": 1.84, "centre's_neighbours": [{"atoms": "Si4–O7", "group": "O(Si), which leaves", "length_ang": 1.638, "bond_order": 0.71, "charge": -1.02, "hydrogen_bonds_accepted": 0}, {"atoms": "Si4–C2", "group": "CH(C)(C)", "length_ang": 1.859, "bond_order": 0.76, "charge": -0.56, "angle_from_the_leaving_atom": 111}, {"atoms": "Si4–O5", "group": "OH", "length_ang": 1.645, "bond_order": 0.76, "charge": -0.91, "hydrogen_bonds_accepted": 0, "angle_from_the_leaving_atom": 111}, {"atoms": "Si4–O6", "group": "OH", "length_ang": 1.65, "bond_order": 0.75, "charge": -0.91, "hydrogen_bonds_accepted": 0, "angle_from_the_leaving_atom": 107}], "highest_filled_eV": -10.158, "lowest_empty_eV": 0.814}, "etchant_with_its_waters": {"molecules": "H₃PO₄ + 4 H₂O", "highest_filled_eV": -11.133}}, "mechanism": "associative: the centre takes a new group, and the bond breaks afterwards", "lowest_path_found": [{"point": "the reactants' complex", "molecules": "Si₂C₃H₁₂O₃ + H₃PO₄ + 4 H₂O", "free_energy_at_25_C_kJ_per_mol": {"ωB97M-V": 14.0, "PBE0-D3(BJ)": 6.1, "r²SCAN-D4": 6.3, "LC-ωPBE-D3(BJ)": 11.7, "ωB97M-V in C-PCM": 11.1}, "energy_without_thermal_terms_by_ωB97M-V_kJ_per_mol": -47.0, "centre": "Si4", "centre's_charge": 1.81, "centre's_neighbours": [{"atoms": "Si4–O7", "group": "O(Si), which leaves", "length_ang": 1.639, "bond_order": 0.73, "charge": -1.01, "hydrogen_bonds_accepted": 0}, {"atoms": "Si4–C2", "group": "CH(C)(C)", "length_ang": 1.855, "bond_order": 0.78, "charge": -0.54, "angle_from_the_leaving_atom": 111}, {"atoms": "Si4–O5", "group": "OH", "length_ang": 1.656, "bond_order": 0.72, "charge": -0.89, "hydrogen_bonds_accepted": 1, "angle_from_the_leaving_atom": 107}, {"atoms": "Si4–O6", "group": "OH", "length_ang": 1.647, "bond_order": 0.76, "charge": -0.9, "hydrogen_bonds_accepted": 1, "angle_from_the_leaving_atom": 110}], "imaginary_modes_counted_as_real_per_cm": ["48i", "18i"]}, {"point": "saddle 1", "what": "Between the two ends of its descents, Si4–O15 forms and H31 moves from O9 to O7.", "unstable_mode_per_cm": "457i", "that_mode_mostly_changes": ["O9–H31", "O7–H31"], "free_energy_at_25_C_kJ_per_mol": {"ωB97M-V": 100.3, "PBE0-D3(BJ)": 98.0, "r²SCAN-D4": 91.4, "LC-ωPBE-D3(BJ)": 99.5, "ωB97M-V in C-PCM": 111.1}, "energy_without_thermal_terms_by_ωB97M-V_kJ_per_mol": 26.6, "centre": "Si4", "centre's_charge": 1.76, "centre's_neighbours": [{"atoms": "Si4–O7", "group": "OH(Si), which leaves", "length_ang": 1.81, "bond_order": 0.47, "charge": -0.89, "hydrogen_bonds_accepted": 0}, {"atoms": "Si4–C2", "group": "CH(C)(C)", "length_ang": 1.88, "bond_order": 0.76, "charge": -0.54, "angle_from_the_leaving_atom": 99}, {"atoms": "Si4–O5", "group": "OH", "length_ang": 1.659, "bond_order": 0.74, "charge": -0.88, "hydrogen_bonds_accepted": 0, "angle_from_the_leaving_atom": 89}, {"atoms": "Si4–O6", "group": "OH", "length_ang": 1.654, "bond_order": 0.75, "charge": -0.88, "hydrogen_bonds_accepted": 1, "angle_from_the_leaving_atom": 92}, {"atoms": "Si4–O15", "group": "OH₂", "length_ang": 2.106, "bond_order": 0.3, "charge": -0.72, "hydrogen_bonds_accepted": 0, "angle_from_the_leaving_atom": 172}], "other_changing_bonds": [{"atoms": "O7–H31", "length_ang": 1.174, "bond_order": 0.44}, {"atoms": "O9–H31", "length_ang": 1.246, "bond_order": 0.38}]}, {"point": "intermediate 1", "what": "an adduct", "molecules": "Si₂C₃H₁₅O₄⁺ + H₂PO₄⁻ + 3 H₂O", "free_energy_at_25_C_kJ_per_mol": {"ωB97M-V": 97.8, "PBE0-D3(BJ)": 97.3, "r²SCAN-D4": 92.4, "LC-ωPBE-D3(BJ)": 97.6, "ωB97M-V in C-PCM": 103.8}, "energy_without_thermal_terms_by_ωB97M-V_kJ_per_mol": 20.7, "centre": "Si4", "centre's_charge": 1.76, "centre's_neighbours": [{"atoms": "Si4–O7", "group": "OH(Si), which leaves", "length_ang": 1.886, "bond_order": 0.4, "charge": -0.84, "hydrogen_bonds_accepted": 0}, {"atoms": "Si4–C2", "group": "CH(C)(C)", "length_ang": 1.88, "bond_order": 0.76, "charge": -0.54, "angle_from_the_leaving_atom": 96}, {"atoms": "Si4–O5", "group": "OH", "length_ang": 1.661, "bond_order": 0.73, "charge": -0.88, "hydrogen_bonds_accepted": 0, "angle_from_the_leaving_atom": 85}, {"atoms": "Si4–O6", "group": "OH", "length_ang": 1.655, "bond_order": 0.75, "charge": -0.89, "hydrogen_bonds_accepted": 1, "angle_from_the_leaving_atom": 89}, {"atoms": "Si4–O15", "group": "OH₂", "length_ang": 1.963, "bond_order": 0.39, "charge": -0.71, "hydrogen_bonds_accepted": 0, "angle_from_the_leaving_atom": 172}]}, {"point": "saddle 2", "what": "Between the two ends of its descents, Si4–O7 breaks and H36 moves from O15 to O14.", "unstable_mode_per_cm": "574i", "that_mode_mostly_changes": ["O14–H36", "O15–H36"], "free_energy_at_25_C_kJ_per_mol": {"ωB97M-V": 90.6, "PBE0-D3(BJ)": 87.6, "r²SCAN-D4": 81.8, "LC-ωPBE-D3(BJ)": 89.8, "ωB97M-V in C-PCM": 90.7}, "energy_without_thermal_terms_by_ωB97M-V_kJ_per_mol": 23.4, "note": "By ωB97M-V, with the thermal terms, it lies under a neighbouring minimum, and so is no barrier from that side.", "centre": "Si4", "centre's_charge": 1.77, "centre's_neighbours": [{"atoms": "Si4–O7", "group": "OH(Si), which leaves", "length_ang": 2.022, "bond_order": 0.32, "charge": -0.84, "hydrogen_bonds_accepted": 0}, {"atoms": "Si4–C2", "group": "CH(C)(C)", "length_ang": 1.881, "bond_order": 0.76, "charge": -0.53, "angle_from_the_leaving_atom": 89}, {"atoms": "Si4–O5", "group": "OH", "length_ang": 1.667, "bond_order": 0.72, "charge": -0.88, "hydrogen_bonds_accepted": 0, "angle_from_the_leaving_atom": 81}, {"atoms": "Si4–O6", "group": "OH", "length_ang": 1.654, "bond_order": 0.74, "charge": -0.89, "hydrogen_bonds_accepted": 1, "angle_from_the_leaving_atom": 86}, {"atoms": "Si4–O15", "group": "OH₂", "length_ang": 1.824, "bond_order": 0.49, "charge": -0.77, "hydrogen_bonds_accepted": 0, "angle_from_the_leaving_atom": 172}], "other_changing_bonds": [{"atoms": "O14–H36", "length_ang": 1.223, "bond_order": 0.4}, {"atoms": "O15–H36", "length_ang": 1.188, "bond_order": 0.43}]}, {"point": "the products' complex", "molecules": "SiC₃H₁₀O₃ + H₃PO₄ + SiH₄O + 3 H₂O", "free_energy_at_25_C_kJ_per_mol": {"ωB97M-V": 38.2, "PBE0-D3(BJ)": 30.0, "r²SCAN-D4": 28.0, "LC-ωPBE-D3(BJ)": 38.7, "ωB97M-V in C-PCM": 36.1}, "energy_without_thermal_terms_by_ωB97M-V_kJ_per_mol": -29.8, "centre": "Si4", "centre's_charge": 1.82, "centre's_neighbours": [{"atoms": "Si4–O7", "group": "OH(Si), which leaves", "length_ang": 3.774, "bond_order": 0, "charge": -0.88, "hydrogen_bonds_accepted": 2}, {"atoms": "Si4–C2", "group": "CH(C)(C)", "length_ang": 1.862, "bond_order": 0.77, "charge": -0.55}, {"atoms": "Si4–O5", "group": "OH", "length_ang": 1.65, "bond_order": 0.76, "charge": -0.91, "hydrogen_bonds_accepted": 0}, {"atoms": "Si4–O6", "group": "OH", "length_ang": 1.648, "bond_order": 0.74, "charge": -0.89, "hydrogen_bonds_accepted": 1}, {"atoms": "Si4–O15", "group": "OH", "length_ang": 1.658, "bond_order": 0.73, "charge": -0.88, "hydrogen_bonds_accepted": 1}]}], "barrier": {"at_25_C_kJ_per_mol": {"ωB97M-V": 100.3, "PBE0-D3(BJ)": 98.0, "r²SCAN-D4": 92.4, "LC-ωPBE-D3(BJ)": 99.5, "ωB97M-V in C-PCM": 111.1}, "range_over_the_methods_kJ_per_mol": 18.7, "that_range_as_percent_of_ωB97M-V's_barrier": 19, "by_ωB97M-V_it_runs": "from the separate reactants to saddle 1", "its_parts_by_ωB97M-V_kJ_per_mol": {"energy_in_a_vacuum": 34.8, "the_continuum": -8.2, "zero_point_energy": 9.7, "thermal_enthalpy": -6.0, "minus_T_times_entropy": 70.0}, "the_same_rise_by_the_structures'_B3LYP-D4_kJ_per_mol": 100.3}, "rates": [{"celsius": 25, "barrier_by_ωB97M-V_kJ_per_mol": 100.3, "log10_of_the_rate_per_second_with_1_mol_per_L_of_etchant": {"ωB97M-V": -4.8, "PBE0-D3(BJ)": -4.4, "r²SCAN-D4": -3.4, "LC-ωPBE-D3(BJ)": -4.6, "ωB97M-V in C-PCM": -6.7}, "log10_of_the_dilute_rate_constant_from_the_separate_reactants_by_ωB97M-V_L_per_mol_s": -4.8}, {"celsius": 80, "barrier_by_ωB97M-V_kJ_per_mol": 113.1, "log10_of_the_rate_per_second_with_1_mol_per_L_of_etchant": {"ωB97M-V": -3.9, "PBE0-D3(BJ)": -3.5, "r²SCAN-D4": -2.6, "LC-ωPBE-D3(BJ)": -3.8, "ωB97M-V in C-PCM": -5.5}}, {"celsius": 160, "barrier_by_ωB97M-V_kJ_per_mol": 131.8, "log10_of_the_rate_per_second_with_1_mol_per_L_of_etchant": {"ωB97M-V": -2.9, "PBE0-D3(BJ)": -2.7, "r²SCAN-D4": -1.9, "LC-ωPBE-D3(BJ)": -2.8, "ωB97M-V in C-PCM": -4.2}}], "net_reaction": {"about": "That bond's reaction with the neutral reagent, between separate molecules in the continuum with no explicit water, each at 1 mol/L but for water, which is pure. Against eight measured equilibria, ωB97M-V's net reactions are 28 kJ/mol (109%) too favourable for the four in which HF replaces a borate's OH, and 6 (47%) off on average for the rest.", "smiles": "CC(C)[Si](O)(O)O[SiH3] + O >> CC(C)[Si](O)(O)O + O[SiH3]", "free_energy_at_25_C_kJ_per_mol": {"ωB97M-V": 6.9, "PBE0-D3(BJ)": 7.6, "r²SCAN-D4": 5.8, "LC-ωPBE-D3(BJ)": 9.7, "CCSD(T)": 8.5, "ωB97M-V in C-PCM": 7.9}, "energy_without_thermal_terms_by_ωB97M-V_kJ_per_mol": 20.5}, "other_saddles_or_held_points": {"about": "These are the structures' own B3LYP-D4 energies, with no thermal terms, above the reactants' complex. None is on the paths above.", "list": [{"between": ["the reactants' complex", "an adduct"], "is_a_saddle": true, "energy_kJ_per_mol": 73.5, "changing_bonds_ang": ["Si–O 2.34"]}, {"between": ["intermediate 1", "an adduct"], "is_a_saddle": true, "energy_kJ_per_mol": 98.6, "changing_bonds_ang": ["O–H 1.19", "O–H 1.23"]}, {"between": ["the reactants' complex", "the products' complex"], "is_a_saddle": true, "energy_kJ_per_mol": 102.5, "changing_bonds_ang": ["Si–O 1.86", "Si–O 1.96", "O–H 1.24", "O–H 1.18", "O–H 1.52", "O–H 1.03"]}]}, "starts_in_the_search": 9451, "series": ["Si(OH)₂R–OSiH₃, in which what changes is the group R on the centre", "Si(CH(CH₃)₂)(OH)₂–OSiH₃ with each etchant"], "structures_ang": {"the separate cluster": ["C 0.489 1.244 1.410", "C -0.796 0.707 0.752", "C -1.245 1.603 -0.417", "Si -0.623 -1.065 0.216", "O -0.249 -1.964 1.542", "O -2.016 -1.709 -0.389", "O 0.529 -1.221 -0.938", "Si 2.057 -0.969 -1.486", "H 1.330 1.260 0.697", "H 0.796 0.638 2.276", "H 0.341 2.280 1.758", "H -1.598 0.706 1.514", "H -1.399 2.640 -0.074", "H -2.189 1.257 -0.868", "H -0.483 1.630 -1.214", "H -0.163 -2.925 1.452", "H -2.326 -1.414 -1.258", "H 3.034 -1.170 -0.388", "H 2.326 -1.938 -2.574", "H 2.184 0.412 -2.010"], "the reactants' complex": ["C 0.986 3.209 1.936", "C 0.916 1.705 2.258", "C 0.295 1.451 3.644", "Si 0.048 0.758 0.919", "O 0.793 0.931 -0.550", "O 0.078 -0.848 1.282", "O -1.497 1.273 0.743", "Si -3.061 0.895 0.403", "O -1.857 0.203 -3.658", "O -0.813 -2.094 -0.872", "P 0.155 -2.238 -1.999", "O 1.362 -1.233 -1.869", "O -0.503 -2.048 -3.413", "O 0.805 -3.646 -2.161", "O -0.379 2.269 -2.488", "O 2.456 -2.256 1.468", "O 2.100 -4.435 -0.104", "H -0.021 3.658 1.905", "H 1.563 3.745 2.708", "H 1.468 3.402 0.964", "H 1.948 1.307 2.265", "H 0.294 0.381 3.905", "H 0.858 1.988 4.426", "H -0.748 1.807 3.685", "H 0.351 1.503 -1.249", "H -1.007 2.937 -2.172", "H -3.453 -0.343 1.119", "H -3.912 2.022 0.847", "H -3.235 0.690 -1.055", "H -2.690 0.149 -3.160", "H -1.034 -1.199 -3.522", "H -0.293 -1.424 0.554", "H 1.164 -0.382 -1.356", "H -2.121 0.384 -4.575", "H -0.934 1.585 -2.929", "H 2.230 -3.647 0.491", "H 1.637 -1.708 1.443", "H 3.143 -1.694 1.076", "H 1.593 -5.074 0.421", "H 1.316 -3.985 -1.331"], "saddle 1": ["C 0.358 -0.275 -1.793", "C 1.446 -0.788 -0.831", "C 2.832 -0.247 -1.221", "Si 0.998 -0.450 0.963", "O 1.997 -0.960 2.185", "O -0.514 0.117 1.325", "O 1.724 1.200 1.119", "Si 3.002 1.650 2.123", "O 0.859 3.011 -0.231", "O -3.624 -1.421 -1.394", "P -2.987 -2.143 -0.128", "O -4.114 -3.234 0.233", "O -2.800 -1.160 0.997", "O -1.771 -2.947 -0.512", "O 0.213 -2.403 1.059", "O -1.624 2.277 0.173", "O -3.021 1.081 -1.868", "H 0.256 0.820 -1.740", "H 0.614 -0.533 -2.834", "H -0.626 -0.711 -1.573", "H 1.486 -1.885 -0.928", "H 3.620 -0.583 -0.528", "H 2.848 0.854 -1.237", "H 3.106 -0.596 -2.231", "H 2.045 -1.905 2.380", "H -1.318 -0.468 1.225", "H 3.235 3.074 1.789", "H 2.620 1.528 3.544", "H 4.214 0.865 1.821", "H 1.108 2.902 -1.164", "H 1.312 2.059 0.432", "H -3.348 -0.459 -1.537", "H -4.965 -2.849 0.502", "H -2.153 2.795 0.798", "H -0.533 -2.636 0.409", "H -0.142 -2.631 1.934", "H -0.138 2.887 -0.180", "H -1.258 1.508 0.687", "H -2.531 1.530 -1.136", "H -2.426 1.127 -2.632"], "intermediate 1": ["C 0.384 -0.174 -1.789", "C 1.410 -0.812 -0.835", "C 2.843 -0.373 -1.182", "Si 0.946 -0.528 0.965", "O 1.994 -0.920 2.192", "O -0.528 0.132 1.325", "O 1.719 1.187 1.096", "Si 3.035 1.619 2.076", "O 0.823 3.135 -0.225", "O -3.562 -1.472 -1.420", "P -2.945 -2.148 -0.124", "O -4.037 -3.276 0.220", "O -2.820 -1.146 0.991", "O -1.686 -2.915 -0.457", "O 0.217 -2.346 1.099", "O -1.694 2.268 0.149", "O -3.088 1.054 -1.866", "H 0.366 0.922 -1.689", "H 0.638 -0.406 -2.837", "H -0.636 -0.540 -1.603", "H 1.362 -1.903 -0.981", "H 3.587 -0.797 -0.489", "H 2.948 0.723 -1.158", "H 3.106 -0.706 -2.199", "H 2.089 -1.848 2.447", "H -1.350 -0.432 1.244", "H 3.284 3.034 1.715", "H 2.672 1.523 3.502", "H 4.218 0.803 1.747", "H 1.075 3.097 -1.161", "H 1.338 1.963 0.505", "H -3.336 -0.493 -1.560", "H -4.918 -2.924 0.433", "H -2.246 2.747 0.787", "H -0.540 -2.608 0.437", "H -0.109 -2.594 1.981", "H -0.156 2.977 -0.200", "H -1.282 1.519 0.653", "H -2.591 1.507 -1.138", "H -2.528 1.152 -2.651"], "saddle 2": ["C 2.731 -0.814 -1.440", "C 1.336 -0.254 -1.108", "C 0.286 -0.728 -2.125", "Si 0.892 -0.605 0.686", "O 2.007 -1.327 1.693", "O -0.420 0.173 1.325", "O 1.961 1.027 1.217", "Si 3.174 1.076 2.382", "O 1.274 3.255 0.106", "O -4.160 -0.750 -0.765", "P -3.359 -1.610 0.288", "O -4.428 -2.719 0.709", "O -2.888 -0.794 1.451", "O -2.253 -2.399 -0.413", "O -0.014 -2.170 0.451", "O -1.336 2.469 0.240", "O -3.002 1.394 -1.643", "H 2.754 -1.913 -1.345", "H 3.013 -0.568 -2.478", "H 3.508 -0.406 -0.776", "H 1.390 0.844 -1.190", "H -0.721 -0.355 -1.882", "H 0.232 -1.827 -2.174", "H 0.543 -0.365 -3.134", "H 1.813 -2.228 1.989", "H -1.303 -0.284 1.394", "H 2.664 0.632 3.695", "H 4.345 0.281 1.961", "H 3.558 2.506 2.463", "H 1.577 3.302 -0.814", "H 1.716 1.907 0.762", "H -3.685 0.091 -1.093", "H -5.208 -2.370 1.175", "H -1.012 1.653 0.704", "H 0.506 -2.903 0.084", "H -1.115 -2.272 0.016", "H 0.295 3.119 0.055", "H -1.844 2.962 0.902", "H -2.397 1.802 -0.972", "H -2.431 1.167 -2.394"], "the products' complex": ["C -0.064 -3.608 0.300", "C -0.216 -2.587 -0.844", "C -1.643 -2.011 -0.892", "Si 1.113 -1.286 -0.758", "O 2.634 -1.886 -0.983", "O 1.274 -0.592 0.728", "O -0.922 0.428 1.919", "Si -1.632 -0.339 3.211", "O 2.849 1.649 0.765", "O -2.809 3.099 -1.924", "P -1.758 2.186 -1.166", "O -0.568 3.109 -0.763", "O -2.345 1.447 -0.012", "O -1.308 1.291 -2.367", "O 0.804 -0.131 -1.907", "O 0.492 2.826 1.521", "O 2.595 1.828 -1.967", "H -0.792 -4.428 0.185", "H 0.943 -4.055 0.330", "H -0.250 -3.135 1.279", "H -0.029 -3.114 -1.799", "H -2.381 -2.827 -0.975", "H -1.790 -1.336 -1.747", "H -1.877 -1.447 0.024", "H 2.846 -2.292 -1.836", "H 1.496 0.591 -2.000", "H -2.510 -1.440 2.748", "H -2.436 0.620 4.010", "H -0.524 -0.878 4.030", "H 2.422 0.761 0.837", "H 3.669 1.603 1.281", "H 0.460 -0.232 1.165", "H -0.150 2.988 0.185", "H -1.501 0.785 1.177", "H -3.286 3.725 -1.350", "H 2.834 1.857 -1.010", "H 1.413 2.525 1.333", "H 0.049 2.028 1.882", "H 3.415 1.598 -2.429", "H -0.516 0.683 -2.179"]}, "run_times": ["search by a learned potential (OrbMol-v2) plus a model of solvation (40 atoms): 1,437 s on 32 vCPUs (AMD EPYC).", "convergence of saddles, with the descents to their ends, by B3LYP-D4 in C-PCM water, in PySCF, 7 runs (40 atoms): 796 to 2,444 s each on 16 vCPUs (AMD EPYC, Intel Xeon).", "relaxation of the lowest candidates by B3LYP-D4 in C-PCM water, in PySCF, 4 runs (40 atoms): 810 to 1,198 s each on 16 vCPUs (AMD EPYC, Intel Xeon).", "vibrations by B3LYP-D4 in C-PCM water, in PySCF, 12 runs (40 atoms): 947 to 1,276 s each on 32 vCPUs (AMD EPYC, Intel Xeon).", "def2-TZVPD single points in PySCF, in four functionals in SMD water, and in ωB97M-V also in C-PCM and a vacuum, 10 runs (40 atoms): 802 to 1,143 s each on 16 vCPUs (AMD EPYC, Intel Xeon).", "search by a learned potential (OrbMol-v2) plus a model of solvation, 4 runs (17 to 20 atoms): 78 to 636 s each on 16 vCPUs (AMD EPYC, Intel Xeon).", "relaxation of the lowest candidates by B3LYP-D4 in C-PCM water, in PySCF, 3 runs (20 atoms): 146 to 203 s each on 8 vCPUs (AMD EPYC, Intel Xeon).", "vibrations by B3LYP-D4 in C-PCM water, in PySCF, 4 runs (17 to 20 atoms): 165 to 352 s each on 16 vCPUs (AMD EPYC, Intel Xeon).", "def2-TZVPD single points in PySCF, in four functionals in SMD water, and in ωB97M-V also in C-PCM and a vacuum, 6 runs (3 to 20 atoms): 18 to 464 s each on 4 vCPUs (AMD EPYC, Intel Xeon).", "search by a learned potential (OrbMol-v2) plus a model of solvation, 2 runs (3 to 6 atoms): 10 to 18 s each on 4 vCPUs (AMD EPYC).", "relaxation of the lowest candidates by B3LYP-D4 in C-PCM water, in PySCF, 3 runs (3 to 17 atoms): 17 to 207 s each on 4 vCPUs (AMD EPYC).", "vibrations by B3LYP-D4 in C-PCM water, in PySCF, 2 runs (3 to 6 atoms): 7 to 21 s each on 4 vCPUs (AMD EPYC)."]}